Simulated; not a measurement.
{"formula": "TiRh3Zn2", "space_group": "P4/mmm", "property": "Bader charges", "method": {"name": "r²SCAN, with Bader's analysis of the density", "program": "our DFT code", "known_error": "In our tests on over 100 crystals, our DFT code's and VASP's mean charges of an element differed by 0.01 e in the median, and by about 0.3 e at most, in perchlorates, where our DFT code's match a calculation with all the electrons."}, "notes": ["Sites are numbered by element in the order of the structure's list, and are given only where an element's atoms differ by 0.05 e or more.", "A Bader charge is not an oxidation state: in a salt it's usually smaller, and in an alloy it also counts how the atoms share the space.", "Our own script averages the atoms' charges, and gives any maximum of the density on a bond between two like atoms of a non-metal or metalloid to those atoms.", "Electrons between the atoms, as in an electride, count as an atom's unless the density has a maximum there."], "values": {"mean_charges_e": {"Ti": 1.55, "Rh": -0.79, "Zn": 0.41}, "charges_of_unlike_sites_e": {"Rh1": -0.52, "Rh2": -0.93}, "mean_basin_volumes_Å3": {"Ti": 8.8, "Rh": 17.3, "Zn": 10.9}}, "structure": {"cell": {"a": 3.051, "c": 8.849}, "sites": [["Ti", "1a", 0, 0, 0], ["Rh", "1d", 0.5, 0.5, 0.5], ["Rh", "2h", 0.5, 0.5, 0.1664], ["Zn", "2g", 0, 0, 0.34]], "relaxed_in": "r²SCAN", "starting_structure": "a calculated one from the Alexandria database"}, "ground_state": {"method": "r²SCAN", "program": "our DFT code", "energy_above_hull_meV_per_atom": 41, "magnetic_order": "none"}, "notes_on_the_results": {"notes": ["The remaining notes are on the crystal's structure and ground state.", "The crystal lies 41 meV per atom above another structure of this formula, one from Alexandria in space group Cmmm."]}, "run_times": {"this_property": ["Our DFT code, r²SCAN single point with Bader charges (6 atoms, 1,024 k-points): 22 s on 4 vCPUs (Intel Xeon)."]}}